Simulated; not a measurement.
{"formula": "AuPuO5", "space_group": "P-1", "property": "magnetic ground state among collinear orders", "method": {"name": "r²SCAN", "program": "dft", "known_error": "On compounds of Ce, Yb and the actinides in our tests, it told rightly whether a magnet has a net moment or is an antiferromagnet in 29 of 41, and gave moments to 30 of 43 that have no magnetic order."}, "notes": ["The moments are spins alone, and a site's is that within a sphere whose radius is about 0.4 of its atom's shortest bond.", "A label such as O2 counts that element's sites, in the structure's order.", "The values with spin–orbit coupling rest on a further run, with no atom moved and the spins started along c. All the others leave it out. A small change in an actinide's spin doesn't show that the coupling matters little.", "A partly filled 5f shell has several states in r²SCAN, and a calculation can end in one that is up to 0.1 eV per atom above the lowest, with another gap and another ranking of the magnetic orders.", "The moments on plutonium are the spins alone, without the orbital moment, which opposes the spin and is usually as large or larger. The real moments on plutonium, and their order, may be quite different, or they may vanish.", "r²SCAN puts the filled 5f levels of plutonium too high and the empty ones too low, so the real gap may be much wider than r²SCAN's, as it was by 1.5 to 2 eV in our tests of three dioxides."], "caution": "Some of these results are doubtful; see the notes after them.", "structure": {"cell": {"a": 4.105, "b": 5.002, "c": 5.381, "alpha": 90.87, "beta": 95.98, "gamma": 110.93}, "sites": [["Au", "1a", 0, 0, 0], ["Pu", "1g", 0, 0.5, 0.5], ["O", "1h", 0.5, 0.5, 0.5], ["O", "2i", 0.1238, 0.8518, 0.3168], ["O", "2i", 0.1555, 0.728, 0.8223]], "relaxed_in": "r²SCAN", "starting_structure": "a calculated one from the Alexandria database"}, "values": {"magnetic_order": "antiferromagnetic", "kind_of_order_is_decided_in_this_method": true, "net_moment_μB_per_formula_unit": 0.0, "site_moments_μB": {"Pu": [1.2, -1.2], "O2": [0.06, -0.06], "O3": [0.07, -0.07]}, "with_spin_orbit": {"sizes_of_spin_moments_μB": {"Pu": 1.11}}, "without_it_on_the_same_k_points": {"sizes_of_spin_moments_μB": {"Pu": 1.2}}, "list_of_orders": [{"order": "the ground state's order (spins opposed in all of the Pu–Pu pairs at 4.11 Å, none at 5.00 Å and none at 5.38 Å)", "energy_meV_per_magnetic_atom": -15.1}, {"order": "spins opposed in all of the Pu–Pu pairs at 4.11 Å, all at 5.00 Å and all at 5.38 Å", "energy_meV_per_magnetic_atom": -14.2}, {"order": "spins opposed in all of the Pu–Pu pairs at 4.11 Å, all at 5.00 Å and none at 5.38 Å", "energy_meV_per_magnetic_atom": -12.7}, {"order": "spins opposed in all of the Pu–Pu pairs at 4.11 Å, none at 5.00 Å and all at 5.38 Å", "energy_meV_per_magnetic_atom": -12.1}, {"order": "parallel spins", "energy_meV_per_magnetic_atom": 0}]}, "ground_state": {"method": "r²SCAN", "program": "dft", "energy_above_hull_meV_per_atom": 184}, "notes_on_the_results": {"notes": ["By their coarse meshes of k-points, the list's energies can be several meV off.", "Spins are opposed in all of the Pu–Pu pairs at 4.11 Å and in none at 5.00 Å. The spins form alternating (100) layers, 3.8 Å apart. The pairs that O bridges at over 140° are Pu–O–Pu at 4.11 Å (180°), all opposed.", "This is the lowest state found from 13 collinear starts. The list's distances and energies, per Pu, are from rougher runs with fewer k-points, on the structure relaxed from parallel spins. With the full k-points, and relaxed only where that promised a gain, this state lies 15.1 meV per Pu below parallel spins. Relaxing this order promised next to no gain, so its structure is the one to which the parallel start relaxed. The list leaves out further states, from +1.1 up."]}}